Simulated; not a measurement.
{"formula": "Ca3Y9Al18CrSiO48", "space_group": "P1", "property": "refractive index and optical absorption", "method": {"name": "r²SCAN+U by independent particles, moved to HSE06's gap, without excitons, local fields, phonons or spin–orbit coupling", "program": "dft", "known_error": "We have no test on magnets, and in our tests on 54 other crystals with direct gaps over 1.2 eV, it missed the refractive index measured below the gap by 3% on average."}, "notes": ["The onsets share the error of HSE06's gap. In our tests on 44 magnetic insulators of 3d metals, HSE06 missed the measured gap, mostly an edge of absorption, by 0.7 eV on average, and was usually too wide.", "The remaining notes are on the crystal's structure and ground state.", "r²SCAN+U can choose the wrong magnetic order, or give one to a crystal that really has none."], "caution": "Some of these results are doubtful; see the notes after them.", "structure": {"cell": {"a": 10.389, "b": 10.393, "c": 10.396, "alpha": 109.34, "beta": 109.31, "gamma": 109.54}, "sites": [["Ca", "1a", -0.0001, 0, 0.0001], ["Ca", "1a", 0.1276, 0.7471, 0.1309], ["Ca", "1a", 0.5097, 0.3811, 0.6355], ["Y", "1a", 0.0086, 0.3777, 0.1295], ["Y", "1a", 0.1356, 0.2565, 0.6346], ["Y", "1a", 0.2506, 0.8727, 0.8775], ["Y", "1a", 0.256, 0.7535, 0.5049], ["Y", "1a", 0.5066, 0.5015, 0.0057], ["Y", "1a", 0.6301, 0.0046, 0.8789], ["Y", "1a", 0.6364, 0.5094, 0.3852], ["Y", "1a", 0.7571, 0.8831, 0.3868], ["Y", "1a", 0.7628, 0.2593, 0.5153], ["Al", "1a", 0.0057, 0.8775, 0.6312], ["Al", "1a", 0.0076, 0.5038, 0.5074], ["Al", "1a", 0.131, 0.0011, 0.3877], ["Al", "1a", 0.1334, 0.5067, 0.8849], ["Al", "1a", 0.2533, 0.3784, 0.3856], ["Al", "1a", 0.2556, 0.2567, 0.0093], ["Al", "1a", 0.3813, 0.6286, 0.2566], ["Al", "1a", 0.3813, 0.6307, 0.7568], ["Al", "1a", 0.3824, 0.131, 0.7584], ["Al", "1a", 0.5082, 0.0004, 0.5074], ["Al", "1a", 0.5112, 0.8803, 0.132], ["Al", "1a", 0.6317, 0.7542, 0.6323], ["Al", "1a", 0.6322, 0.2546, 0.1301], ["Al", "1a", 0.7552, 0.3794, 0.8817], ["Al", "1a", 0.8791, 0.6268, 0.7559], ["Al", "1a", 0.8832, 0.1298, 0.2605], ["Al", "1a", 0.8839, 0.1299, 0.7604], ["Al", "1a", 0.8861, 0.6273, 0.2563], ["Cr", "1a", 0.3763, 0.127, 0.2573], ["Si", "1a", 0.7569, 0.7555, 0.0076], ["O", "1a", 0.0012, 0.5465, 0.356], ["O", "1a", 0.0597, 0.2274, 0.242], ["O", "1a", 0.0621, 0.2118, 0.9578], ["O", "1a", 0.0808, 0.6496, 0.8737], ["O", "1a", 0.0813, 0.8078, 0.341], ["O", "1a", 0.185, 0.5438, 0.0777], ["O", "1a", 0.1938, 0.0202, 0.2487], ["O", "1a", 0.2018, 0.6489, 0.6585], ["O", "1a", 0.2022, 0.9289, 0.6774], ["O", "1a", 0.2652, 0.529, 0.3395], ["O", "1a", 0.2698, 0.1117, 0.0627], ["O", "1a", 0.2809, 0.1448, 0.5793], ["O", "1a", 0.2868, 0.5131, 0.8405], ["O", "1a", 0.2998, 0.2479, 0.8579], ["O", "1a", 0.3026, 0.4325, 0.5813], ["O", "1a", 0.367, 0.8078, 0.3586], ["O", "1a", 0.3697, 0.9396, 0.1423], ["O", "1a", 0.395, 0.321, 0.3662], ["O", "1a", 0.4051, 0.4495, 0.1611], ["O", "1a", 0.4603, 0.8293, 0.9362], ["O", "1a", 0.464, 0.0124, 0.6592], ["O", "1a", 0.479, 0.1102, 0.9376], ["O", "1a", 0.4797, 0.7477, 0.6764], ["O", "1a", 0.4971, 0.1412, 0.4471], ["O", "1a", 0.503, 0.7288, 0.176], ["O", "1a", 0.5617, 0.3312, 0.844], ["O", "1a", 0.5732, 0.6268, 0.8693], ["O", "1a", 0.5787, 0.2475, 0.2763], ["O", "1a", 0.5825, 0.7111, 0.4368], ["O", "1a", 0.6845, 0.4516, 0.1784], ["O", "1a", 0.6835, 0.6104, 0.6365], ["O", "1a", 0.7031, 0.0332, 0.2797], ["O", "1a", 0.7043, 0.0506, 0.559], ["O", "1a", 0.7671, 0.4271, 0.7365], ["O", "1a", 0.7678, 0.7137, 0.15], ["O", "1a", 0.7783, 0.95, 0.7739], ["O", "1a", 0.7806, 0.205, 0.1376], ["O", "1a", 0.7928, 0.9365, 0.0596], ["O", "1a", 0.7997, 0.2271, 0.8748], ["O", "1a", 0.8606, 0.5099, 0.5543], ["O", "1a", 0.8614, 0.7289, 0.4328], ["O", "1a", 0.884, 0.7396, 0.9539], ["O", "1a", 0.8981, 0.5247, 0.078], ["O", "1a", 0.9629, 0.0301, 0.6398], ["O", "1a", 0.9634, 0.3089, 0.4592], ["O", "1a", 0.9802, 0.0468, 0.3764], ["O", "1a", 0.9834, 0.3099, 0.739], ["O", "1a", 0.9976, 0.8237, 0.7733]], "relaxed_in": "r²SCAN+U (U = 1 eV on Cr)", "starting_structure": "a calculated one from the Materials Project"}, "values": {"refractive_index_at_long_wavelengths": 1.88, "electronic_permittivity": 3.55, "refractive_index_at_589_nm": 2.03, "refractive_index_at_589_nm_by_polarisation": {"at 53° from c": 1.94, "at 13° from b": 2.01, "at 37° from c": 2.13}, "birefringence_at_long_wavelengths": 0.02, "birefringence_at_589_nm": 0.187, "abbe_number": null, "onset_of_direct_absorption_at_1_per_μm_eV": 1.89, "onset_above_band_gap_eV": 0.03, "onset_of_direct_absorption_at_10_per_μm_eV": 7.06, "direct_absorption_at_589_nm_per_μm": 4.0, "efficiency_of_an_ideal_solar_cell_0.5_μm_thick_by_direct_absorption_percent": 24.4}, "ground_state": {"method": "r²SCAN+U", "program": "dft", "energy_above_hull_meV_per_atom": 21, "magnetic_order": "ferromagnetic", "kind_of_order_is_decided_in_this_method": false}, "notes_on_the_results": {"notes": ["Every transition is moved up by 1.03 eV, which makes the least direct gap 1.86 eV, as in HSE06. That is also its band gap.", "The transition across r²SCAN+U's least direct gap, at Γ, is weak: its Kane energy 2|p|²/m is 0.01 eV, as a mean over polarisations. That is summed over the 2 transitions within about 0.03 eV of the lowest. No transition at that point up to 3.0 eV higher has a mean Kane energy of 1 eV.", "The polarisations' onsets lie close together: their spread, from where one reaches 1 per μm to where all do, is 0.03 eV.", "Up to 9 eV, the mean ε₂, smoothed by 0.1 eV, has a peak of 0.84 at 2.3 eV.", "Light of 589 nm lies above the direct gap, so the index there is the real part of a complex one, which we haven't tested and which can change fast with the wavelength. The mean index doesn't rise from 656 nm to 486, where it is 2.10 and 1.85, so it has no Abbe number.", "Sunlight (AM1.5G) offers 18.1 mA/cm² above the band gap of 1.86 eV, of which a film 500 nm thick on a mirror, with no reflection at its front, absorbs 17.0. With only the radiative loss of a perfect absorber with that gap, a film's efficiency would be 24.4%. That is as uncertain as the absorption near the edge.", "The shift exceeds the gap that it corrects, so the strength of the absorption near the edge is uncertain. Where that absorption is strong, the index is uncertain too, even at long wavelengths. In a magnet one shift for all transitions is crude, and those within an ion's own shell, which colour many such crystals, are missing.", "The remaining notes are on the crystal's structure and ground state.", "The magnetic order is undecided, since the lowest states are too close to rank with confidence. The spins lie 10.4 Å or more apart and hardly couple, so they would be paramagnetic at all but the lowest temperatures.", "In our tests on oxides of tetravalent or pentavalent Cr, so narrow a gap in r²SCAN with a U was typically a quarter of HSE06's. So it may be several times too narrow, though the only one that we could set against measurement was too wide."]}, "run_times": {"this_property": ["HSE06 single point with band energies (80 atoms, 8 k-points, bands at 4 k-points, spin-polarised): 4.2 min on 32 vCPUs (AMD EPYC).", "r²SCAN+U single point with independent-particle optics (80 atoms, 48 k-points, 512 bands, k·p interpolation between the k-points, spin-polarised): 34 min on 16 vCPUs (Intel Xeon).", "r²SCAN+U single point with independent-particle optics (80 atoms, 48 k-points, 1 k-point for the optics, 162 empty bands, spin-polarised): 43 s on one H100 GPU.", "Together these used 11 vCPU-hours and 43 s of an H100."]}}